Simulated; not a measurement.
{"formula": "Ba12FeSi3S20", "space_group": "Pm", "property": "surface energy and band edges", "of": {"face": "(1 1 0)", "terminations": ["half a plane of S, with 2 S at 0.93 Å, 2 Ba at 1.12 Å and Ba at 1.35 Å beneath it as cut", "half a plane of S, with 2 Ba at 0.18 Å and 2 Ba at 0.45 Å beneath it as cut"]}, "method": {"name": "r²SCAN+rVV10 on a slab", "program": "dft"}, "notes": ["The cut leaves half of one plane on each side, and a face that ends in a whole plane can have very different values.", "The slab's two sides differ, so its energy and stress are their means, and any pair of numbers is in the order of the terminations.", "The slab is bare and stoichiometric. A learned potential (PET-OMat) chose its cut.", "The remaining notes are on the crystal's structure and ground state.", "Without a U, the gap in r²SCAN+rVV10 of a compound with moments on an open d shell can be several times too narrow.", "r²SCAN+rVV10 can choose the wrong magnetic order, or give one to a crystal that really has none."], "caution": "Some of these results are doubtful; see the notes after them.", "structure": {"cell": {"a": 8.536, "b": 9.531, "c": 11.88, "beta": 91.11}, "sites": [["Ba", "1a", 0, 0, 0], ["Ba", "1a", 0.2923, 0, 0.4903], ["Ba", "1b", 0.4936, 0.5, 0.4511], ["Ba", "1b", 0.7765, 0.5, 0.9513], ["Ba", "2c", 0.3134, 0.273, 0.792], ["Ba", "2c", 0.4733, 0.2294, 0.1582], ["Ba", "2c", 0.8011, 0.2374, 0.6514], ["Ba", "2c", 0.9656, 0.2696, 0.2947], ["Fe", "1a", 0.7049, 0, 0.3831], ["Si", "1a", 0.5808, 0, 0.8753], ["Si", "1b", 0.0811, 0.5, 0.5718], ["Si", "1b", 0.1962, 0.5, 0.0706], ["S", "1a", 0.0641, 0, 0.7252], ["S", "1a", 0.2095, 0, 0.2382], ["S", "1a", 0.3691, 0, 0.9643], ["S", "1a", 0.5362, 0, 0.6989], ["S", "1a", 0.7581, 0, 0.2007], ["S", "1a", 0.9223, 0, 0.4865], ["S", "1b", 0.0383, 0.5, 0.748], ["S", "1b", 0.2398, 0.5, 0.2472], ["S", "1b", 0.406, 0.5, 0.9804], ["S", "1b", 0.5672, 0.5, 0.71], ["S", "1b", 0.7101, 0.5, 0.2058], ["S", "1b", 0.8693, 0.5, 0.4785], ["S", "2c", 0.0756, 0.3143, 0.0275], ["S", "2c", 0.2007, 0.3142, 0.5308], ["S", "2c", 0.5799, 0.1952, 0.4217], ["S", "2c", 0.7019, 0.1852, 0.918]], "relaxed_in": "r²SCAN+rVV10", "starting_structure": "a calculated one from the Materials Project", "slab": {"atoms": 216, "thickness_A": 19.1, "surface_cell": {"a": 11.88, "b": 25.59, "gamma": 89.3}}}, "values": {"mean_surface_energy_J_per_m2": null, "ionisation_energy_eV": null, "electron_affinity_eV": null}, "ground_state": {"method": "r²SCAN+rVV10", "program": "dft", "energy_above_hull_meV_per_atom": 4, "magnetic_order": "antiferromagnetic"}, "notes_on_the_results": {"notes": ["As cut, the slab seems to have an electric field inside, from a polar cut or from charge that passes between its sides, and it wasn't relaxed. Another termination of this face needn't have one. Such a field tilts a slab's levels, and makes its energy depend on its thickness. So its figures are unreliable, and none is given as a value.", "The cut breaks 18.4 Ba–S (3.02 to 3.72 Å) bonds per nm², besides 1.3 Ba–S (3.79 to 3.80 Å) and 0.7 S–S (3.06 Å) contacts, for the two new faces together."], "on_the_method": {"known_error": "None applies, since it gives no value."}}, "run_times": {"this_property": ["The learned potential PET-OMat, first guess at the structure, which DFT may not use (72 atoms): 14 s on 4 vCPUs (AMD EPYC).", "The learned potential PET-OMat, screening and relaxations of candidate slabs, 8 runs: from 12 s (at most 96 atoms) to 8.9 min (at most 200 atoms, 8 faces) on 16 vCPUs, summing to 19 min.", "r²SCAN+rVV10 single point, 21 runs (spin-polarised): from 7.3 min (216 atoms, 6 k-points, cell with vacuum) to 74 min (216 atoms, 21 k-points, cell with vacuum) on 32 vCPUs, summing to 7.4 h.", "r²SCAN+rVV10 single point, 16 runs (spin-polarised): from 69 s (72 atoms, 24 k-points) to 21 min (144 atoms, 12 k-points, cell with vacuum) on 16 vCPUs, summing to 89 min.", "r²SCAN+rVV10 relaxation in a fixed cell, 3 runs (spin-polarised, cell with vacuum): from 5.7 min (72 atoms, 6 k-points, 6 steps) to 7.2 min (144 atoms, 6 k-points, 6 steps) on 16 vCPUs, summing to 19 min.", "r²SCAN+rVV10 relaxation in a fixed cell, 8 runs (spin-polarised, cell with vacuum): from 3.8 min (144 atoms, 4 k-points, 6 steps) to 46 min (216 atoms, 10 k-points, 6 steps) on 32 vCPUs, summing to 2.0 h.", "r²SCAN+rVV10 single point with band energies, 3 runs (spin-polarised): from 21 s (72 atoms, 4 k-points, bands at 1 k-point) to 29 min (144 atoms, 12 k-points, bands at 17 k-points, cell with vacuum) on 16 vCPUs, summing to 30 min.", "r²SCAN+rVV10 single point with band energies, 2 runs (216 atoms, 15 k-points, bands at 9 k-points, spin-polarised, cell with vacuum): 29 to 51 min each on 32 vCPUs (Intel Xeon).", "HSE06 single point with band energies, 2 runs (72 atoms, 4 k-points, bands at 3 k-points, spin-polarised): 3.2 to 3.4 min each on 32 vCPUs (AMD EPYC).", "PBEsol+U single point, 4 runs (72 atoms, 2 k-points, spin-polarised): 44 to 68 s each on 4 vCPUs (AMD EPYC), summing to 3.6 min.", "PBEsol+U search for the lowest filling of the orbitals (72 atoms, 2 k-points, spin-polarised, light settings): 2.0 min on 4 vCPUs (AMD EPYC).", "HSE06 single point (72 atoms, 4 k-points, spin-polarised, cell with vacuum): 15 min on 16 vCPUs (Intel Xeon).", "HSE06 single point, out of memory, 3 runs (144 atoms, spin-polarised, cell with vacuum): from 22 s (3 k-points) to 90 s (4 k-points) on 16 vCPUs, summing to 2.8 min.", "Together these used 393 vCPU-hours.", "These runs were for 9 cuts of its faces together."]}}